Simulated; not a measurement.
{"formula": "Fr4Rb3F8", "space_group": "C2/m", "property": "relaxed structure and formation energy", "method": {"name": "r²SCAN", "program": "our DFT code", "known_error": "On oxides and halides in our tests, it missed measured formation enthalpies by 0.07 eV per atom and volumes by 1% on average."}, "notes": ["A learned potential took the relaxation's first steps, and DFT finished it. No distortion of lower symmetry was looked for, except any that an order of spins or orbitals brings, so the crystal may be unstable against one.", "The values with spin–orbit coupling rest on a further run, with no atom moved and the spins started along c. All the others leave it out. In our tests on six compounds, our DFT code and VASP differed by 0.01 eV per atom on average in the coupling's effect on the formation energy.", "The hull is built from a list of measured and predicted phases of these elements, in the same method. Most of those were relaxed by a learned potential and then loosely by DFT, which in a few left the potential's cell as it was.", "The states at the Fermi level are averaged over about 0.1 eV.", "A label such as Fr1 counts that element's sites, in the structure's order.", "The formation energy is relative to bcc Fr (a calculated form, as the solid has never been made), bcc Rb and F₂ molecules.", "Our list of phases has no other structure of this formula, so none was compared.", "Nearly all the compounds of Fr from which the hull is built are copies of like elements' compounds, so a missing competing phase is likelier than usual.", "Francium has no stable isotope, so this crystal is radioactive.", "Without a U, r²SCAN can turn an insulating oxide or halide with moments into a metal.", "r²SCAN can give a metal moments that are too large, or that the real one lacks, and can choose the wrong order."], "caution": "Some of these results are doubtful; see the notes after them.", "values": {"formation_energy_eV_per_atom": -2.578, "energy_above_hull_meV_per_atom": 72, "band_gap_eV": 0.0, "states_at_fermi_level_per_eV_per_atom": 0.63, "unenhanced_sommerfeld_coefficient_mJ_per_K2_per_mol_of_atoms": 1.47, "density_g_per_cm3": 5.12, "volume_Å3_per_atom": 28.12, "magnetic_order": "ferromagnetic", "kind_of_order_is_decided_in_this_method": false, "net_moment_μB_per_formula_unit": 1.0, "formation_energy_with_spin_orbit_eV_per_atom": -2.596, "band_gap_with_spin_orbit_eV": 0.0, "states_at_fermi_level_with_spin_orbit_per_eV_per_atom": 0.52, "dimensions_of_bonding": 3, "is_polar": false, "nearest_neighbours_Å": {"Fr–F": 2.75, "Rb–F": 2.82}, "neighbours": {"Fr1": "6 F (2 at 3.04, 2 at 3.08 and 2 at 3.15 Å) [FrF₆ octahedron, angles 83 to 97°]", "Fr2": "6 F (2 at 2.75, 2 at 2.81 and 2 at 2.93 Å) [FrF₆ octahedron, angles 84 to 96°]", "Fr3": "6 F (2 at 2.93, 2 at 3.00 and 2 at 3.02 Å) [FrF₆ octahedron, angles 85 to 95°]", "Rb1": "6 F (2 at 2.82, 2 at 2.85 and 2 at 2.94 Å) [RbF₆ octahedron, angles 82 to 98°]", "Rb2": "6 F (2 at 2.93, 2 at 3.00 and 2 at 3.01 Å) [RbF₆ octahedron, angles 85 to 95°]", "F1": "3 Rb (2 at 2.93 and 1 at 2.94 Å) and 3 Fr (2 at 3.00 and 1 at 3.08 Å)", "F2": "3 Fr at 2.93 Å and 2 Rb at 3.00 Å", "F3": "4 Fr (1 at 2.75, 2 at 3.02 and 1 at 3.15 Å) and 1 Rb at 2.85 Å", "F4": "2 Fr at 2.81 and 3.04 Å and 3 Rb (1 at 2.82 and 2 at 3.01 Å)"}, "lowest_mixture_of_other_formulas": [{"formula": "FrF", "space_group": "Fm-3m", "share_of_atoms": 0.4, "formation_energy_eV_per_atom": -2.761, "structure_is_by_analogy": true}, {"formula": "RbF", "space_group": "Fm-3m", "share_of_atoms": 0.4, "formation_energy_eV_per_atom": -2.87, "structure_is_from": "the Materials Project"}, {"formula": "FrF2", "space_group": "I4/mmm", "share_of_atoms": 0.2, "formation_energy_eV_per_atom": -1.992, "structure_is_by_analogy": true}], "energy_above_that_mixture_meV_per_atom": 72}, "structure": {"cell": {"a": 11.992, "b": 12.025, "c": 8.383, "beta": 135.75}, "sites": [["Fr", "2a", 0, 0, 0], ["Fr", "2d", 0, 0.5, 0.5], ["Fr", "4e", 0.25, 0.25, 0], ["Rb", "2b", 0, 0.5, 0], ["Rb", "4f", 0.25, 0.25, 0.5], ["F", "4g", 0, 0.2559, 0], ["F", "4h", 0, 0.2567, 0.5], ["F", "4i", 0.2779, 0, 0.0306], ["F", "4i", 0.2759, 0, 0.5195]], "relaxed_in": "r²SCAN", "before_relaxation": {"source": "a guess, made by putting other elements into another crystal's structure, with its cell estimated from like compounds, by learned potentials and a fit to DFT's volumes", "space_group": "C2/m", "cell": {"a": 11.877, "b": 11.948, "c": 8.323, "beta": 134.34}, "sites": [["Fr", "2a", 0, 0, 0], ["Fr", "2d", 0, 0.5, 0.5], ["Fr", "4e", 0.25, 0.25, 0], ["Rb", "2b", 0, 0.5, 0], ["Rb", "4f", 0.25, 0.25, 0.5], ["F", "4g", 0, 0.2542, 0], ["F", "4h", 0, 0.2574, 0.5], ["F", "4i", 0.2684, 0, 0.0201], ["F", "4i", 0.2675, 0, 0.5133]]}}, "notes_on_the_results": {"notes": ["The relaxed crystal is itself among the listed phases, one built by analogy with a form of Cs₄Rb₃F₈.", "The magnetic order is undecided, since the lowest states are too close to rank with confidence."]}, "run_times": {"relaxation_and_ground_state": ["The learned potential PET-MAD, first guess at the structure, which DFT may not use (15 atoms): 18 s on 4 vCPUs (AMD EPYC).", "Our DFT code, r²SCAN single point, 2 runs (15 atoms): 42 s (48 k-points, light settings) and 89 s (3×3×3 k-mesh, spin-polarised) on 4 vCPUs (Intel Xeon).", "Our DFT code, r²SCAN single point, 19 runs (spin-polarised): from 25 s (15 atoms, 48 k-points, light settings) to 7.9 min (60 atoms, 16 k-points, light settings) on 16 vCPUs (Intel Xeon), summing to 30 min.", "Our DFT code, r²SCAN relaxation (15 atoms, 5×5×5 k-mesh, spin-polarised, 10 steps): 6.7 min on 16 vCPUs (Intel Xeon).", "Our DFT code, r²SCAN single point with band energies, 2 runs (15 atoms, 6×6×6 k-mesh, spin-polarised): 2.2 min (bands at 5 k-points) and 3.3 min (bands at 150 k-points) on 16 vCPUs.", "Our DFT code, r²SCAN single point with density of states (15 atoms, 48 k-points, 384-point k-mesh for the density of states, spin-polarised): 84 s on 16 vCPUs (Intel Xeon).", "Our DFT code, r²SCAN+SOC single point with density of states (15 atoms, 48 k-points, 384-point k-mesh for the density of states): 27 min on 16 vCPUs (Intel Xeon).", "Together these used 19 vCPU-hours."]}}